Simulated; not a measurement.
{"formula": "SrTe2F10", "space_group": "C2/c", "property": "relaxed structure and formation energy", "method": {"name": "r²SCAN+rVV10", "program": "our DFT code", "known_error": "On layered crystals in our tests, it missed measured formation enthalpies by 0.08 eV per atom and volumes by 1.9% on average; but in 131 F-rich crystals, r²SCAN+rVV10, mostly without a U, made every volume smaller than the measured one, by 6% on average. Its competing phases and elements may have used any of our builds. Put on one zero, their energies agreed within 0.13 meV per atom in nine of ten, but about one magnetic run in fifty ended in another state."}, "notes": ["The values with spin–orbit coupling rest on a further run, with no atom moved. All the others leave it out. In our tests on six compounds, our DFT code and VASP differed by 0.01 eV per atom on average in the coupling's effect on the formation energy.", "The hull is built from a list of measured and predicted phases of these elements, in the same method. Most of those were relaxed by a learned potential and then loosely by DFT, which in a few left the potential's cell as it was.", "A label such as F1 counts that element's sites, in the structure's order.", "Our list of phases has no other structure of this formula, so none was compared.", "The gap of a halide in r²SCAN+rVV10 is typically 25 to 35% too narrow, by our tests."], "structure": {"cell": {"a": 16.938, "b": 4.642, "c": 9.758, "beta": 110.91}, "sites": [["Sr", "4e", 0, 0.0509, 0.25], ["Te", "8f", 0.1578, 0.4648, 0.5598], ["F", "8f", 0.0587, 0.251, 0.5502], ["F", "8f", 0.0692, 0.4181, 0.8636], ["F", "8f", 0.1055, 0.2657, 0.1567], ["F", "8f", 0.1653, 0.1006, 0.4532], ["F", "8f", 0.2019, 0.2629, 0.7459]], "relaxed_in": "r²SCAN+rVV10", "before_relaxation": {"source": "a calculated one from the Open Quantum Materials Database", "space_group": "C2/c", "cell": {"a": 16.202, "b": 4.549, "c": 9.538, "beta": 111.65}, "sites": [["Sr", "4e", 0, 0.0442, 0.25], ["Te", "8f", 0.1638, 0.4638, 0.5652], ["F", "8f", 0.0569, 0.2486, 0.5517], ["F", "8f", 0.0717, 0.4272, 0.8596], ["F", "8f", 0.1116, 0.2535, 0.1636], ["F", "8f", 0.1719, 0.0704, 0.4626], ["F", "8f", 0.2069, 0.2662, 0.7642]]}}, "values": {"formation_energy_eV_per_atom": -2.773, "energy_above_hull_meV_per_atom": 0, "cohesive_energy_eV_per_atom": 3.99, "band_gap_eV": 5.6, "gap_is_direct": false, "least_direct_gap_eV": 5.74, "density_g_per_cm3": 4.94, "volume_Å3_per_atom": 13.78, "magnetic_order": "none", "formation_energy_with_spin_orbit_eV_per_atom": -2.762, "band_gap_with_spin_orbit_eV": 5.5, "least_direct_gap_with_spin_orbit_eV": 5.64, "dimensions_of_bonding": 2, "is_polar": false, "nearest_neighbours_Å": {"Te–F": 1.92, "Sr–F": 2.49}, "neighbours": {"Sr": "12 F at 2.49 to 2.89 Å [distorted SrF₁₂ anticuboctahedron]", "Te": "5 F at 1.92 to 2.04 Å", "F1": "1 Te at 1.92 Å and 2 Sr at 2.85 and 2.89 Å", "F2": "1 Te at 2.04 Å and 2 Sr at 2.53 and 2.78 Å", "F3": "1 Te at 1.96 Å and 1 Sr at 2.49 Å", "F4": "1 Te at 2.01 Å and 1 Sr at 2.80 Å", "F5": "1 Te at 1.94 Å"}, "lowest_mixture_of_other_formulas": [{"formula": "TeF4", "space_group": "P2_12_12_1", "share_of_atoms": 0.769, "formation_energy_eV_per_atom": -2.272, "structure_is_from": "the Materials Project"}, {"formula": "SrF2", "space_group": "Fm-3m", "share_of_atoms": 0.231, "formation_energy_eV_per_atom": -4.284, "structure_is_from": "the Materials Project"}], "energy_above_that_mixture_meV_per_atom": -37}, "notes_on_the_results": {"notes": ["DFT reaches this structure both by itself and after a learned potential has taken the relaxation's first steps. No distortion of lower symmetry was looked for, except any that an order of spins or orbitals brings, so the crystal may be unstable against one.", "Through its 12 F, Sr shares faces with 2 Te, edges with 4 Sr, and corners with 6 Te. Through its 5 F, Te shares a face with 1 Sr, and corners with 3 Sr.", "The strongest bonds, judged by their lengths, form layers, and the shortest contact between those is Te–F at 2.82 Å.", "The formation energy is relative to fcc Sr (ferromagnetic in r²SCAN+rVV10, unlike the real metal; the moments lower that metal by about 8 meV per Sr atom), trigonal Te and F₂ molecules.", "No moments survive from a start with parallel spins.", "The band gap is indirect, from a point near k = (0, 0.31, 0) to a point near k = (1, 0.35, 0). The least direct gap lies at a point near k = (0.69, 0.35, −0.07). Here k is in the reciprocal axes of the conventional cell."]}, "run_times": {"relaxation_and_ground_state": ["The learned potential PET-MAD, first guess at the structure, which DFT may not use (26 atoms): 16 s on 4 vCPUs (AMD EPYC).", "Our DFT code, r²SCAN+rVV10 single point, 2 runs (26 atoms, 36 k-points, spin-polarised): 10 to 11 s each on 16 vCPUs (AMD EPYC).", "Our DFT code, r²SCAN+rVV10 single point (26 atoms, 24 k-points): 36 s on 4 vCPUs (AMD EPYC).", "Our DFT code, r²SCAN+rVV10 relaxation, 4 runs (26 atoms): from 13 s (24 k-points, 8 steps) to 23 s (36 k-points, 10 steps) on 16 vCPUs (AMD EPYC), summing to 68 s.", "Our DFT code, r²SCAN+rVV10 single point with band energies, 3 runs (26 atoms, 36 k-points): from 9 s (bands at 15 k-points) to 17 s (bands at 67 k-points) on 16 vCPUs (AMD EPYC), summing to 37 s.", "Our DFT code, r²SCAN+rVV10+SOC single point with band energies (26 atoms, 24 k-points, bands at 15 k-points): 28 s on 16 vCPUs (AMD EPYC).", "Together these used 45 vCPU-minutes."]}}